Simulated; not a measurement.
{"formula": "HgV4Te8", "space_group": "F-43m", "property": "electric field gradients and quadrupole couplings", "method": {"name": "r²SCAN+rVV10", "program": "dft", "known_error": "In our tests on 74 crystals, none a known magnet or with a U, 83 quadrupole couplings lay typically 10% from the measured ones, but small ones can be far off, and in four salts with nearly degenerate d orbitals Fe's Mössbauer splittings were mostly 1.6 to 3 times too large."}, "notes": ["The gradients are for atoms at rest. Vzz is the tensor's principal value of largest size. A coupling is the size of eQVzz/h, for the isotope's tabulated quadrupole moment Q (Stone, IAEA, INDC(NDS)-0833, 2021). A site's number counts its element's sites in the structure's order.", "Spin–orbit coupling is left out, which can move the gradients at and beside Hg and Te. In our tests it moved some heavy elements' by next to nothing, and Bi's in Bi₂Se₃ by over half.", "The gradients are those of the magnetic state, whose order, uneven filling of the orbitals or slight distortion can give a site a gradient or an asymmetry that the structure's symmetry forbids. Where it makes a site's atoms differ, the largest is given. An NQR line leaves out the hyperfine field of that order, which would split it.", "The remaining notes are on the crystal's structure and ground state.", "r²SCAN+rVV10 can give a metal moments that are too large, or that the real one lacks, and can choose the wrong order."], "caution": "Some of these results are doubtful; see the notes after them.", "values": {"sites": {"Hg": {"Vzz_1e21_V_per_m2": 0.0}, "V": {"Vzz_1e21_V_per_m2": 0.36, "asymmetry": 0.0, "Vzz_axis": "along ⟨111⟩", "isotope": "51V", "quadrupole_coupling_size_MHz": 0.45, "highest_NQR_line_MHz": 0.096}, "Te1": {"Vzz_1e21_V_per_m2": 13.6, "asymmetry": 0.0}, "Te2": {"Vzz_1e21_V_per_m2": -12.6, "asymmetry": 0.0}}}, "structure": {"cell": {"a": 11.159}, "sites": [["Hg", "4a", 0, 0, 0], ["V", "16e", 0.3916, 0.3916, 0.3916], ["Te", "16e", 0.1413, 0.1413, 0.1413], ["Te", "16e", 0.6295, 0.6295, 0.6295]], "relaxed_in": "r²SCAN+rVV10", "starting_structure": "a calculated one from the Alexandria database"}, "ground_state": {"method": "r²SCAN+rVV10", "program": "dft", "energy_above_hull_meV_per_atom": 51, "magnetic_order": "ferromagnetic"}, "notes_on_the_results": {"notes": ["Among the atoms of V, Vzz lies along 4 different directions.", "By Löwdin's projections, V's d orbitals hold 3.83 electrons, and dxy + dx²−y² − (dxz + dyz)/2 − dz² is −0.01, with z along the axis of Vzz. These counts move charge from anions to cations, so they compare only between sites with like neighbours, and to about 0.03 electron. A positive imbalance makes Vzz more positive, but uneven p orbitals, which aren't counted, often outweigh it.", "At Te1 and Te2, a coarser mesh of k-points may change the gradient by up to a quarter, or by 0.04 × 10²¹ V/m² where it is small.", "The remaining notes are on the crystal's structure and ground state.", "Spin–orbit coupling takes the ground state's density of states at the Fermi level from 0.30 to 0.00 per eV per atom."]}, "run_times": {"this_property": ["r²SCAN+rVV10 single point with electric field gradients, 2 runs (13 atoms, spin-polarised): 56 s (7×7×7 k-mesh) and 62 s (8×8×8 k-mesh) on 16 vCPUs (Intel Xeon).", "r²SCAN+rVV10 single point (13 atoms, 8×8×8 k-mesh, spin-polarised): 81 s on 16 vCPUs (Intel Xeon).", "Together these used 53 vCPU-minutes."]}}